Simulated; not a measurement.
{"material": "amorphous Si₂Tm₂O₇ on 4H-SiC", "family": "amorphous insulators on GaN and silicon carbide", "design": {"channel": "4H-SiC", "host": "Si", "guest": "Tm", "share": 0.5, "nitrogen": 0}, "what": "one periodic stack of amorphous Si₂Tm₂O₇ and 4H-SiC(0001), with two interfaces", "formula": "Tm18C120H24O75Si138", "method": "Quenched from the melt with the learned potential PET-MAD, and partly relaxed in r²SCAN (our DFT code) with the channel's inner planes held. The barriers use this stack's line-up, HSE06 edges for the channel, and dielectric-dependent PBE0 edges for the vibrating glass. The channel is two mirrored halves, whose backs are capped with hydrogen and face each other across a gap.", "check_against_measurements": {"summary": "Barriers for holes were compared with 18 photoemission values from three groups, mostly of simple oxides on GaN. A change of insulator within one group's values was 0.63 eV off, against 1.03 eV for predicting no change, but among the metal oxides alone it was hardly better than predicting no change. Barriers for electrons failed the same check (1.6 eV off, no better than no change), and oxynitrides, the interface's own dipole and the other properties are unchecked.", "properties": {"barrier for holes": {"bar": "missed, with an error in a change of 0.63 eV, where 0.5 was allowed and predicting no change gives 1.03", "least_change_taken_as_resolved": "0.65 eV"}}, "failed": {"barrier for electrons": "an error in a change of 1.63 eV, against a bar of 0.50 and 1.60 for predicting no change"}}, "known_limit": "Against 12 measured cases on GaN and SiC, ten of this method's conduction edges were within about 0.8 eV, as often high as low. MgO's was about 3 eV too low, and that of an oxide of Al and Ti 1.5 eV too high. So a change in the barrier for electrons between insulators was no better than predicting none. Where our DFT code holds a lanthanide's 4f shell in the core, it uses pslibrary's PAW files with an added f projector. That projector was set by agreement with VASP, so a repeat in VASP isn't wholly independent.", "caveats": ["The learned potential treated Tm as Lu. DFT has Tm with its 4f shell in the core, so the edges leave out any 4f levels.", "By our own rule, a cell is partly crystallised if its cations' strongest Bragg peak is over half a perfect crystal's. Glassy ones have 0.15 to 0.4 of it, and some lie between.", "The hybrid's gaps of these glasses can miss those of real films by about 2 eV either way. Silica's is 9.9 eV against a measured 8.9 (Afanas'ev and Stesmans, 2000), and MgO's barriers on GaN are 2.3 eV for holes and 0.1 for electrons, against a measured 1.2 and 2.8 (Supardan and colleagues, 2019)."], "against_photoemission": "This very pair wasn't compared. In the check's SiO₂ on 4H-SiC, the insulator's conduction edge over the channel's valence edge is 0.13 eV above one group's measured value, and the barrier for holes is 0.88 eV above one group's measured value. This design may miss by another amount.", "quench_ps": 13.8, "partly_crystallised": false, "strongest_bragg_peak_of_the_cations": 0.262, "barriers_ev": {"electrons": 1.753, "holes": 2.407}, "r2scan_gap_at_one_k_point_ev": 1.744, "largest_force_left_ev_angstrom": 0.06, "structure_from_learned_potential": {"lattice_angstrom": [[9.228, 5.328, 0.0], [-9.228, 5.328, 0.0], [0.0, 0.0, 44.926]], "sites_fractional": [["Si", 0.0047, 0.5054, 0.6093], ["Si", 0.1668, 0.8316, 0.6118], ["Si", 0.0034, 0.0074, 0.6101], ["Si", 0.1644, 0.3338, 0.6089], ["Si", 0.341, 0.6692, 0.6106], ["Si", 0.325, 0.1649, 0.6114], ["Si", 0.4976, 0.4913, 0.6107], ["Si", 0.6716, 0.844, 0.6085], ["Si", 0.4993, 0.0014, 0.6102], ["Si", 0.6699, 0.3326, 0.6094], ["Si", 0.8305, 0.6685, 0.6118], ["Si", 0.8362, 0.1771, 0.6088], ["C", 0.1733, 0.6705, 0.5962], ["C", 0.3305, 0.001, 0.5973], ["C", 0.1666, 0.169, 0.5948], ["C", 0.3353, 0.4994, 0.5969], ["C", 0.5021, 0.8367, 0.5954], ["C", 0.4987, 0.3286, 0.5972], ["C", 0.6627, 0.6666, 0.5977], ["C", 0.8384, 0.0086, 0.5958], ["C", 0.6664, 0.1667, 0.5953], ["C", 0.8339, 0.5035, 0.5962], ["C", 0.9999, 0.8355, 0.5978], ["C", 0.0019, 0.3383, 0.595], ["Si", 0.1682, 0.6678, 0.5542], ["Si", 0.3322, 0.0, 0.5546], ["Si", 0.1666, 0.1666, 0.5535], ["Si", 0.3339, 0.5001, 0.5542], ["Si", 0.4999, 0.8338, 0.5538], ["Si", 0.4994, 0.3322, 0.5543], ["Si", 0.6655, 0.6661, 0.5545], ["Si", 0.8345, 0.0019, 0.5537], ["Si", 0.6665, 0.1665, 0.5536], ["Si", 0.8335, 0.5009, 0.5542], ["Si", 0.0002, 0.8335, 0.5548], ["Si", 0.0002, 0.3341, 0.5534], ["C", 0.1667, 0.5, 0.54], ["C", 0.3333, 0.8333, 0.54], ["C", 0.1667, 1.0, 0.54], ["C", 0.3333, 0.3333, 0.54], ["C", 0.5, 0.6667, 0.54], ["C", 0.5, 0.1667, 0.54], ["C", 0.6667, 0.5, 0.54], ["C", 0.8333, 0.8333, 0.54], ["C", 0.6667, 1.0, 0.54], ["C", 0.8333, 0.3333, 0.54], ["C", 0.0, 0.6667, 0.54], ["C", 0.0, 0.1667, 0.54], ["Si", 0.1667, 0.5, 0.4979], ["Si", 0.3333, 0.8333, 0.4979], ["Si", 0.1667, 1.0, 0.4979], ["Si", 0.3333, 0.3333, 0.4979], ["Si", 0.5, 0.6667, 0.4979], ["Si", 0.5, 0.1667, 0.4979], ["Si", 0.6667, 0.5, 0.4979], ["Si", 0.8333, 0.8333, 0.4979], ["Si", 0.6667, 1.0, 0.4979], ["Si", 0.8333, 0.3333, 0.4979], ["Si", 0.0, 0.6667, 0.4979], ["Si", 0.0, 0.1667, 0.4979], ["C", 0.1667, 0.6667, 0.4839], ["C", 0.3333, 0.0, 0.4839], ["C", 0.1667, 0.1667, 0.4839], ["C", 0.3333, 0.5, 0.4839], ["C", 0.5, 0.8333, 0.4839], ["C", 0.5, 0.3333, 0.4839], ["C", 0.6667, 0.6667, 0.4839], ["C", 0.8333, 0.0, 0.4839], ["C", 0.6667, 0.1667, 0.4839], ["C", 0.8333, 0.5, 0.4839], ["C", 0.0, 0.8333, 0.4839], ["C", 0.0, 0.3333, 0.4839], ["Si", 0.1667, 0.6667, 0.4418], ["Si", 0.3333, 0.0, 0.4418], ["Si", 0.1667, 0.1667, 0.4418], ["Si", 0.3333, 0.5, 0.4418], ["Si", 0.5, 0.8333, 0.4418], ["Si", 0.5, 0.3333, 0.4418], ["Si", 0.6667, 0.6667, 0.4418], ["Si", 0.8333, 0.0, 0.4418], ["Si", 0.6667, 0.1667, 0.4418], ["Si", 0.8333, 0.5, 0.4418], ["Si", 0.0, 0.8333, 0.4418], ["Si", 0.0, 0.3333, 0.4418], ["C", 1.0, 0.5, 0.428], ["C", 0.1667, 0.8333, 0.428], ["C", 0.0, 0.0, 0.428], ["C", 0.1667, 0.3333, 0.428], ["C", 0.3333, 0.6667, 0.428], ["C", 0.3333, 0.1667, 0.428], ["C", 0.5, 0.5, 0.428], ["C", 0.6667, 0.8333, 0.428], ["C", 0.5, 1.0, 0.428], ["C", 0.6667, 0.3333, 0.428], ["C", 0.8333, 0.6667, 0.428], ["C", 0.8333, 0.1667, 0.428], ["Si", 1.0, 0.5, 0.3858], ["Si", 0.1667, 0.8333, 0.3858], ["Si", 0.0, 0.0, 0.3858], ["Si", 0.1667, 0.3333, 0.3858], ["Si", 0.3333, 0.6667, 0.3858], ["Si", 0.3333, 0.1667, 0.3858], ["Si", 0.5, 0.5, 0.3858], ["Si", 0.6667, 0.8333, 0.3858], ["Si", 0.5, 1.0, 0.3858], ["Si", 0.6667, 0.3333, 0.3858], ["Si", 0.8333, 0.6667, 0.3858], ["Si", 0.8333, 0.1667, 0.3858], ["C", 0.1667, 0.6667, 0.3718], ["C", 0.3333, 0.0, 0.3718], ["C", 0.1667, 0.1667, 0.3718], ["C", 0.3333, 0.5, 0.3718], ["C", 0.5, 0.8333, 0.3718], ["C", 0.5, 0.3333, 0.3718], ["C", 0.6667, 0.6667, 0.3718], ["C", 0.8333, 0.0, 0.3718], ["C", 0.6667, 0.1667, 0.3718], ["C", 0.8333, 0.5, 0.3718], ["C", 0.0, 0.8333, 0.3718], ["C", 0.0, 0.3333, 0.3718], ["H", 0.1667, 0.6667, 0.348], ["H", 0.3333, 0.0, 0.348], ["H", 0.1667, 0.1667, 0.348], ["H", 0.3333, 0.5, 0.348], ["H", 0.5, 0.8333, 0.348], ["H", 0.5, 0.3333, 0.348], ["H", 0.6667, 0.6667, 0.348], ["H", 0.8333, 0.0, 0.348], ["H", 0.6667, 0.1667, 0.348], ["H", 0.8333, 0.5, 0.348], ["H", 0.0, 0.8333, 0.348], ["H", 0.0, 0.3333, 0.348], ["Si", 0.9904, 0.4998, 0.9989], ["Si", 0.1649, 0.8373, 0.0009], ["Si", 0.0015, 0.006, 0.0009], ["Si", 0.1626, 0.3356, 0.002], ["Si", 0.3298, 0.668, 0.9989], ["Si", 0.3254, 0.168, 0.9999], ["Si", 0.4988, 0.4992, 0.0007], ["Si", 0.6632, 0.8313, 0.9984], ["Si", 0.4932, 0.0027, 0.9984], ["Si", 0.6598, 0.3303, 0.9985], ["Si", 0.8317, 0.6689, 0.0005], ["Si", 0.8268, 0.1598, 0.9969], ["C", 0.1605, 0.6651, 0.0135], ["C", 0.3303, 0.0043, 0.0147], ["C", 0.1652, 0.1706, 0.0158], ["C", 0.3314, 0.5023, 0.0144], ["C", 0.4972, 0.836, 0.0128], ["C", 0.495, 0.3305, 0.0142], ["C", 0.6651, 0.6671, 0.0143], ["C", 0.8305, 0.9981, 0.014], ["C", 0.6634, 0.1656, 0.013], ["C", 0.8266, 0.4989, 0.014], ["C", 0.9976, 0.8359, 0.0146], ["C", 0.993, 0.3336, 0.0128], ["Si", 0.1661, 0.6659, 0.0555], ["Si", 0.3334, 0.0014, 0.056], ["Si", 0.1669, 0.1672, 0.0567], ["Si", 0.3332, 0.5012, 0.056], ["Si", 0.4992, 0.8337, 0.0551], ["Si", 0.4991, 0.3322, 0.0558], ["Si", 0.6668, 0.6671, 0.0559], ["Si", 0.8324, 0.9996, 0.0555], ["Si", 0.6662, 0.1661, 0.055], ["Si", 0.832, 0.4994, 0.0557], ["Si", 0.9993, 0.8338, 0.0561], ["Si", 0.998, 0.3332, 0.0553], ["C", 0.1667, 0.5, 0.0699], ["C", 0.3333, 0.8333, 0.0699], ["C", 0.1667, 1.0, 0.0699], ["C", 0.3333, 0.3333, 0.0699], ["C", 0.5, 0.6667, 0.0699], ["C", 0.5, 0.1667, 0.0699], ["C", 0.6667, 0.5, 0.0699], ["C", 0.8333, 0.8333, 0.0699], ["C", 0.6667, 1.0, 0.0699], ["C", 0.8333, 0.3333, 0.0699], ["C", 0.0, 0.6667, 0.0699], ["C", 0.0, 0.1667, 0.0699], ["Si", 0.1667, 0.5, 0.1121], ["Si", 0.3333, 0.8333, 0.1121], ["Si", 0.1667, 1.0, 0.1121], ["Si", 0.3333, 0.3333, 0.1121], ["Si", 0.5, 0.6667, 0.1121], ["Si", 0.5, 0.1667, 0.1121], ["Si", 0.6667, 0.5, 0.1121], ["Si", 0.8333, 0.8333, 0.1121], ["Si", 0.6667, 1.0, 0.1121], ["Si", 0.8333, 0.3333, 0.1121], ["Si", 0.0, 0.6667, 0.1121], ["Si", 0.0, 0.1667, 0.1121], ["C", 0.1667, 0.6667, 0.1261], ["C", 0.3333, 0.0, 0.1261], ["C", 0.1667, 0.1667, 0.1261], ["C", 0.3333, 0.5, 0.1261], ["C", 0.5, 0.8333, 0.1261], ["C", 0.5, 0.3333, 0.1261], ["C", 0.6667, 0.6667, 0.1261], ["C", 0.8333, 0.0, 0.1261], ["C", 0.6667, 0.1667, 0.1261], ["C", 0.8333, 0.5, 0.1261], ["C", 0.0, 0.8333, 0.1261], ["C", 0.0, 0.3333, 0.1261], ["Si", 0.1667, 0.6667, 0.1681], ["Si", 0.3333, 0.0, 0.1681], ["Si", 0.1667, 0.1667, 0.1681], ["Si", 0.3333, 0.5, 0.1681], ["Si", 0.5, 0.8333, 0.1681], ["Si", 0.5, 0.3333, 0.1681], ["Si", 0.6667, 0.6667, 0.1681], ["Si", 0.8333, 0.0, 0.1681], ["Si", 0.6667, 0.1667, 0.1681], ["Si", 0.8333, 0.5, 0.1681], ["Si", 0.0, 0.8333, 0.1681], ["Si", 0.0, 0.3333, 0.1681], ["C", 1.0, 0.5, 0.182], ["C", 0.1667, 0.8333, 0.182], ["C", 0.0, 0.0, 0.182], ["C", 0.1667, 0.3333, 0.182], ["C", 0.3333, 0.6667, 0.182], ["C", 0.3333, 0.1667, 0.182], ["C", 0.5, 0.5, 0.182], ["C", 0.6667, 0.8333, 0.182], ["C", 0.5, 1.0, 0.182], ["C", 0.6667, 0.3333, 0.182], ["C", 0.8333, 0.6667, 0.182], ["C", 0.8333, 0.1667, 0.182], ["Si", 1.0, 0.5, 0.2242], ["Si", 0.1667, 0.8333, 0.2242], ["Si", 0.0, 0.0, 0.2242], ["Si", 0.1667, 0.3333, 0.2242], ["Si", 0.3333, 0.6667, 0.2242], ["Si", 0.3333, 0.1667, 0.2242], ["Si", 0.5, 0.5, 0.2242], ["Si", 0.6667, 0.8333, 0.2242], ["Si", 0.5, 1.0, 0.2242], ["Si", 0.6667, 0.3333, 0.2242], ["Si", 0.8333, 0.6667, 0.2242], ["Si", 0.8333, 0.1667, 0.2242], ["C", 0.1667, 0.6667, 0.2382], ["C", 0.3333, 0.0, 0.2382], ["C", 0.1667, 0.1667, 0.2382], ["C", 0.3333, 0.5, 0.2382], ["C", 0.5, 0.8333, 0.2382], ["C", 0.5, 0.3333, 0.2382], ["C", 0.6667, 0.6667, 0.2382], ["C", 0.8333, 0.0, 0.2382], ["C", 0.6667, 0.1667, 0.2382], ["C", 0.8333, 0.5, 0.2382], ["C", 0.0, 0.8333, 0.2382], ["C", 0.0, 0.3333, 0.2382], ["H", 0.1667, 0.6667, 0.262], ["H", 0.3333, 0.0, 0.262], ["H", 0.1667, 0.1667, 0.262], ["H", 0.3333, 0.5, 0.262], ["H", 0.5, 0.8333, 0.262], ["H", 0.5, 0.3333, 0.262], ["H", 0.6667, 0.6667, 0.262], ["H", 0.8333, 0.0, 0.262], ["H", 0.6667, 0.1667, 0.262], ["H", 0.8333, 0.5, 0.262], ["H", 0.0, 0.8333, 0.262], ["H", 0.0, 0.3333, 0.262], ["O", 0.2096, 0.1015, 0.8015], ["O", 0.7247, 0.3751, 0.8075], ["O", 0.0567, 0.7021, 0.921], ["O", 0.9843, 0.5571, 0.7832], ["Tm", 0.4005, 0.5466, 0.9331], ["O", 0.7059, 0.9942, 0.8974], ["Si", 0.2935, 0.0291, 0.7838], ["Tm", 0.1774, 0.5365, 0.782], ["O", 0.3695, 0.6769, 0.647], ["O", 0.2963, 0.3144, 0.6905], ["O", 0.9467, 0.1298, 0.7564], ["Si", 0.1627, 0.1963, 0.6654], ["O", 0.8499, 0.4133, 0.6915], ["O", 0.0149, 0.0385, 0.6468], ["O", 0.7277, 0.5893, 0.8621], ["Tm", 0.5624, 0.6867, 0.6705], ["Si", 0.5805, 0.5279, 0.7388], ["O", 0.7979, 0.5409, 0.9136], ["O", 0.2845, 0.3267, 0.9204], ["Tm", 0.6009, 0.1525, 0.8135], ["O", 0.4726, 0.8378, 0.8625], ["Si", 0.7037, 0.6598, 0.8299], ["O", 0.4279, 0.4013, 0.7518], ["O", 0.3, 0.1304, 0.8848], ["O", 0.0873, 0.4332, 0.7412], ["O", 0.9572, 0.5476, 0.8419], ["Si", 0.9194, 0.604, 0.9421], ["O", 0.8891, 0.8584, 0.8929], ["O", 0.4726, 0.7644, 0.7044], ["O", 0.5474, 0.5655, 0.8164], ["Si", 0.5729, 0.992, 0.8814], ["O", 0.1653, 0.329, 0.9659], ["O", 0.2832, 0.7327, 0.7587], ["O", 0.661, 0.8209, 0.9629], ["Tm", 0.9728, 0.7036, 0.8787], ["O", 0.0867, 0.7038, 0.7163], ["O", 0.8294, 0.6573, 0.8096], ["O", 0.6782, 0.3222, 0.6457], ["O", 0.4482, 0.1563, 0.7699], ["Si", 0.2226, 0.8133, 0.7384], ["O", 0.0105, 0.511, 0.6449], ["O", 0.8488, 0.6728, 0.9641], ["O", 0.0385, 0.1337, 0.9189], ["O", 0.2299, 0.5988, 0.8437], ["O", 0.0283, 0.3659, 0.8192], ["Si", 0.7855, 0.1081, 0.7617], ["Si", 0.4106, 0.279, 0.8674], ["O", 0.6133, 0.1174, 0.8575], ["Si", 0.608, 0.8142, 0.7278], ["O", 0.7342, 0.8441, 0.7034], ["Si", 0.4645, 0.3724, 0.6814], ["Tm", 0.818, 0.9721, 0.9321], ["O", 0.645, 0.3208, 0.9627], ["O", 0.695, 0.1332, 0.6916], ["O", 0.3511, 0.9378, 0.7165], ["Tm", 0.0145, 0.1673, 0.8048], ["Tm", 0.259, 0.9886, 0.8477], ["O", 0.165, 0.8156, 0.6487], ["Si", 0.1628, 0.1981, 0.9452], ["Si", 0.8669, 0.5281, 0.809], ["O", 0.2121, 0.7974, 0.8732], ["Tm", 0.9709, 0.6375, 0.6733], ["O", 0.3043, 0.1708, 0.962], ["Si", 0.7631, 0.2741, 0.6694], ["Si", 0.9104, 0.9218, 0.8594], ["O", 0.4959, 0.469, 0.6487], ["Tm", 0.8973, 0.4666, 0.739], ["Tm", 0.1293, 0.2678, 0.8824], ["O", 0.7693, 0.0996, 0.7975], ["O", 0.8213, 0.1381, 0.962], ["O", 0.9851, 0.0937, 0.8516], ["O", 0.4693, 0.0052, 0.9626], ["O", 0.0494, 0.1521, 0.6947], ["O", 0.5828, 0.6162, 0.9074], ["O", 0.2945, 0.1699, 0.6479], ["O", 0.5552, 0.5251, 0.7014], ["O", 0.1714, 0.8441, 0.9659], ["Tm", 0.1633, 0.2913, 0.7352], ["O", 0.0314, 0.8784, 0.8474], ["O", 0.4936, 0.9965, 0.646], ["Tm", 0.4037, 0.3539, 0.8002], ["O", 0.1824, 0.9143, 0.7597], ["O", 0.4601, 0.0022, 0.9061], ["O", 0.4535, 0.2315, 0.8362], ["O", 0.7194, 0.5107, 0.7436], ["Tm", 0.5434, 0.1452, 0.7261], ["Tm", 0.486, 0.1877, 0.9327], ["O", 0.4994, 0.4932, 0.9657], ["O", 0.2078, 0.3452, 0.7847], ["O", 0.5185, 0.2683, 0.6935], ["O", 0.311, 0.6578, 0.9046], ["O", 0.6917, 0.8695, 0.6446], ["O", 0.8396, 0.2024, 0.646], ["O", 0.3553, 0.9618, 0.8088], ["O", 0.1565, 0.3216, 0.6451], ["O", 0.5928, 0.6837, 0.7487], ["O", 0.6486, 0.9622, 0.746], ["Si", 0.6585, 0.5334, 0.8955], ["O", 0.765, 0.8298, 0.8385], ["Tm", 0.3531, 0.8414, 0.6745], ["Tm", 0.2951, 0.8211, 0.9332], ["Tm", 0.8355, 0.0344, 0.6774], ["O", 0.9697, 0.5084, 0.9624], ["O", 0.036, 0.4007, 0.8794], ["O", 0.5457, 0.3567, 0.8922], ["O", 0.8233, 0.6699, 0.6481], ["Si", 0.0562, 0.4684, 0.8473], ["Si", 0.3102, 0.7171, 0.8709], ["O", 0.0286, 0.0363, 0.9654], ["O", 0.3275, 0.3617, 0.856], ["O", 0.7555, 0.2356, 0.7497]]}, "structure_after_r2scan": {"lattice_angstrom": [[9.228, 5.328, 0.0], [-9.228, 5.328, 0.0], [0.0, 0.0, 44.926]], "sites_fractional": [["Si", 0.0061, 0.5042, 0.609], ["Si", 0.169, 0.8299, 0.6119], ["Si", 0.0051, 0.0063, 0.6095], ["Si", 0.166, 0.3329, 0.6085], ["Si", 0.344, 0.667, 0.6102], ["Si", 0.327, 0.1633, 0.6104], ["Si", 0.4983, 0.4882, 0.6098], ["Si", 0.6733, 0.8446, 0.6082], ["Si", 0.5002, 0.9998, 0.6101], ["Si", 0.6721, 0.3313, 0.6093], ["Si", 0.8315, 0.6673, 0.6116], ["Si", 0.838, 0.1754, 0.6083], ["C", 0.1751, 0.669, 0.5961], ["C", 0.3317, 0.9994, 0.5971], ["C", 0.1682, 0.1683, 0.5943], ["C", 0.3365, 0.4973, 0.5963], ["C", 0.5037, 0.8361, 0.5951], ["C", 0.501, 0.3267, 0.5966], ["C", 0.6636, 0.6659, 0.5977], ["C", 0.8401, 0.0076, 0.5952], ["C", 0.6677, 0.1653, 0.5952], ["C", 0.835, 0.5025, 0.596], ["C", 0.0014, 0.8341, 0.5979], ["C", 0.0034, 0.3374, 0.5947], ["Si", 0.1687, 0.6676, 0.5543], ["Si", 0.3324, 0.9996, 0.5546], ["Si", 0.1668, 0.1665, 0.5533], ["Si", 0.3339, 0.4996, 0.554], ["Si", 0.5002, 0.8338, 0.5537], ["Si", 0.4998, 0.3316, 0.5541], ["Si", 0.6655, 0.6659, 0.5545], ["Si", 0.8347, 0.0019, 0.5535], ["Si", 0.6665, 0.1661, 0.5536], ["Si", 0.8336, 0.5008, 0.5542], ["Si", 0.0006, 0.8332, 0.5548], ["Si", 0.0005, 0.334, 0.5534], ["C", 0.1667, 0.5, 0.54], ["C", 0.3333, 0.8333, 0.54], ["C", 0.1667, 1.0, 0.54], ["C", 0.3333, 0.3333, 0.54], ["C", 0.5, 0.6667, 0.54], ["C", 0.5, 0.1667, 0.54], ["C", 0.6667, 0.5, 0.54], ["C", 0.8333, 0.8333, 0.54], ["C", 0.6667, 1.0, 0.54], ["C", 0.8333, 0.3333, 0.54], ["C", 0.0, 0.6667, 0.54], ["C", 0.0, 0.1667, 0.54], ["Si", 0.1667, 0.5, 0.4979], ["Si", 0.3333, 0.8333, 0.4979], ["Si", 0.1667, 1.0, 0.4979], ["Si", 0.3333, 0.3333, 0.4979], ["Si", 0.5, 0.6667, 0.4979], ["Si", 0.5, 0.1667, 0.4979], ["Si", 0.6667, 0.5, 0.4979], ["Si", 0.8333, 0.8333, 0.4979], ["Si", 0.6667, 1.0, 0.4979], ["Si", 0.8333, 0.3333, 0.4979], ["Si", 0.0, 0.6667, 0.4979], ["Si", 0.0, 0.1667, 0.4979], ["C", 0.1667, 0.6667, 0.4839], ["C", 0.3333, 0.0, 0.4839], ["C", 0.1667, 0.1667, 0.4839], ["C", 0.3333, 0.5, 0.4839], ["C", 0.5, 0.8333, 0.4839], ["C", 0.5, 0.3333, 0.4839], ["C", 0.6667, 0.6667, 0.4839], ["C", 0.8333, 0.0, 0.4839], ["C", 0.6667, 0.1667, 0.4839], ["C", 0.8333, 0.5, 0.4839], ["C", 0.0, 0.8333, 0.4839], ["C", 0.0, 0.3333, 0.4839], ["Si", 0.1667, 0.6667, 0.4418], ["Si", 0.3333, 0.0, 0.4418], ["Si", 0.1667, 0.1667, 0.4418], ["Si", 0.3333, 0.5, 0.4418], ["Si", 0.5, 0.8333, 0.4418], ["Si", 0.5, 0.3333, 0.4418], ["Si", 0.6667, 0.6667, 0.4418], ["Si", 0.8333, 0.0, 0.4418], ["Si", 0.6667, 0.1667, 0.4418], ["Si", 0.8333, 0.5, 0.4418], ["Si", 0.0, 0.8333, 0.4418], ["Si", 0.0, 0.3333, 0.4418], ["C", 1.0, 0.5, 0.428], ["C", 0.1667, 0.8333, 0.428], ["C", 0.0, 0.0, 0.428], ["C", 0.1667, 0.3333, 0.428], ["C", 0.3333, 0.6667, 0.428], ["C", 0.3333, 0.1667, 0.428], ["C", 0.5, 0.5, 0.428], ["C", 0.6667, 0.8333, 0.428], ["C", 0.5, 1.0, 0.428], ["C", 0.6667, 0.3333, 0.428], ["C", 0.8333, 0.6667, 0.428], ["C", 0.8333, 0.1667, 0.428], ["Si", 1.0, 0.5, 0.3858], ["Si", 0.1667, 0.8333, 0.3858], ["Si", 0.0, 0.0, 0.3858], ["Si", 0.1667, 0.3333, 0.3858], ["Si", 0.3333, 0.6667, 0.3858], ["Si", 0.3333, 0.1667, 0.3858], ["Si", 0.5, 0.5, 0.3858], ["Si", 0.6667, 0.8333, 0.3858], ["Si", 0.5, 1.0, 0.3858], ["Si", 0.6667, 0.3333, 0.3858], ["Si", 0.8333, 0.6667, 0.3858], ["Si", 0.8333, 0.1667, 0.3858], ["C", 0.1667, 0.6667, 0.3718], ["C", 0.3333, 0.0, 0.3718], ["C", 0.1667, 0.1667, 0.3718], ["C", 0.3333, 0.5, 0.3718], ["C", 0.5, 0.8333, 0.3718], ["C", 0.5, 0.3333, 0.3718], ["C", 0.6667, 0.6667, 0.3718], ["C", 0.8333, 0.0, 0.3718], ["C", 0.6667, 0.1667, 0.3718], ["C", 0.8333, 0.5, 0.3718], ["C", 0.0, 0.8333, 0.3718], ["C", 0.0, 0.3333, 0.3718], ["H", 0.1667, 0.6667, 0.348], ["H", 0.3333, 0.0, 0.348], ["H", 0.1667, 0.1667, 0.348], ["H", 0.3333, 0.5, 0.348], ["H", 0.5, 0.8333, 0.348], ["H", 0.5, 0.3333, 0.348], ["H", 0.6667, 0.6667, 0.348], ["H", 0.8333, 0.0, 0.348], ["H", 0.6667, 0.1667, 0.348], ["H", 0.8333, 0.5, 0.348], ["H", 0.0, 0.8333, 0.348], ["H", 0.0, 0.3333, 0.348], ["Si", 0.9892, 0.4949, 0.9992], ["Si", 0.1668, 0.8355, 0.0007], ["Si", 0.0022, 0.0031, 0.0014], ["Si", 0.1617, 0.331, 0.0012], ["Si", 0.3303, 0.6661, 0.0083], ["Si", 0.3261, 0.1651, 0.001], ["Si", 0.5012, 0.499, 0.0004], ["Si", 0.6659, 0.8292, 0.9985], ["Si", 0.4932, 0.0031, 0.9975], ["Si", 0.662, 0.3304, 0.999], ["Si", 0.8332, 0.6665, 0.0003], ["Si", 0.8278, 0.158, 0.9968], ["C", 0.1603, 0.6622, 0.0138], ["C", 0.331, 0.0015, 0.0146], ["C", 0.1654, 0.169, 0.0159], ["C", 0.3312, 0.4989, 0.0143], ["C", 0.4982, 0.8355, 0.0124], ["C", 0.4959, 0.3303, 0.014], ["C", 0.6664, 0.6653, 0.0141], ["C", 0.831, 0.9963, 0.0139], ["C", 0.6639, 0.1639, 0.0125], ["C", 0.8283, 0.4979, 0.0142], ["C", 0.9992, 0.8335, 0.0141], ["C", 0.9945, 0.3313, 0.0125], ["Si", 0.1647, 0.6653, 0.0568], ["Si", 0.3335, 0.0014, 0.056], ["Si", 0.1663, 0.1668, 0.0568], ["Si", 0.3329, 0.4992, 0.057], ["Si", 0.5008, 0.835, 0.0561], ["Si", 0.4997, 0.3324, 0.0558], ["Si", 0.6678, 0.6667, 0.0558], ["Si", 0.8329, 0.9991, 0.0555], ["Si", 0.666, 0.1661, 0.0548], ["Si", 0.8317, 0.4988, 0.0558], ["Si", 0.9996, 0.8337, 0.0559], ["Si", 0.9977, 0.3321, 0.0552], ["C", 0.1667, 0.5, 0.0699], ["C", 0.3333, 0.8333, 0.0699], ["C", 0.1667, 1.0, 0.0699], ["C", 0.3333, 0.3333, 0.0699], ["C", 0.5, 0.6667, 0.0699], ["C", 0.5, 0.1667, 0.0699], ["C", 0.6667, 0.5, 0.0699], ["C", 0.8333, 0.8333, 0.0699], ["C", 0.6667, 1.0, 0.0699], ["C", 0.8333, 0.3333, 0.0699], ["C", 0.0, 0.6667, 0.0699], ["C", 0.0, 0.1667, 0.0699], ["Si", 0.1667, 0.5, 0.1121], ["Si", 0.3333, 0.8333, 0.1121], ["Si", 0.1667, 1.0, 0.1121], ["Si", 0.3333, 0.3333, 0.1121], ["Si", 0.5, 0.6667, 0.1121], ["Si", 0.5, 0.1667, 0.1121], ["Si", 0.6667, 0.5, 0.1121], ["Si", 0.8333, 0.8333, 0.1121], ["Si", 0.6667, 1.0, 0.1121], ["Si", 0.8333, 0.3333, 0.1121], ["Si", 0.0, 0.6667, 0.1121], ["Si", 0.0, 0.1667, 0.1121], ["C", 0.1667, 0.6667, 0.1261], ["C", 0.3333, 0.0, 0.1261], ["C", 0.1667, 0.1667, 0.1261], ["C", 0.3333, 0.5, 0.1261], ["C", 0.5, 0.8333, 0.1261], ["C", 0.5, 0.3333, 0.1261], ["C", 0.6667, 0.6667, 0.1261], ["C", 0.8333, 0.0, 0.1261], ["C", 0.6667, 0.1667, 0.1261], ["C", 0.8333, 0.5, 0.1261], ["C", 0.0, 0.8333, 0.1261], ["C", 0.0, 0.3333, 0.1261], ["Si", 0.1667, 0.6667, 0.1681], ["Si", 0.3333, 0.0, 0.1681], ["Si", 0.1667, 0.1667, 0.1681], ["Si", 0.3333, 0.5, 0.1681], ["Si", 0.5, 0.8333, 0.1681], ["Si", 0.5, 0.3333, 0.1681], ["Si", 0.6667, 0.6667, 0.1681], ["Si", 0.8333, 0.0, 0.1681], ["Si", 0.6667, 0.1667, 0.1681], ["Si", 0.8333, 0.5, 0.1681], ["Si", 0.0, 0.8333, 0.1681], ["Si", 0.0, 0.3333, 0.1681], ["C", 1.0, 0.5, 0.182], ["C", 0.1667, 0.8333, 0.182], ["C", 0.0, 0.0, 0.182], ["C", 0.1667, 0.3333, 0.182], ["C", 0.3333, 0.6667, 0.182], ["C", 0.3333, 0.1667, 0.182], ["C", 0.5, 0.5, 0.182], ["C", 0.6667, 0.8333, 0.182], ["C", 0.5, 1.0, 0.182], ["C", 0.6667, 0.3333, 0.182], ["C", 0.8333, 0.6667, 0.182], ["C", 0.8333, 0.1667, 0.182], ["Si", 1.0, 0.5, 0.2242], ["Si", 0.1667, 0.8333, 0.2242], ["Si", 0.0, 0.0, 0.2242], ["Si", 0.1667, 0.3333, 0.2242], ["Si", 0.3333, 0.6667, 0.2242], ["Si", 0.3333, 0.1667, 0.2242], ["Si", 0.5, 0.5, 0.2242], ["Si", 0.6667, 0.8333, 0.2242], ["Si", 0.5, 1.0, 0.2242], ["Si", 0.6667, 0.3333, 0.2242], ["Si", 0.8333, 0.6667, 0.2242], ["Si", 0.8333, 0.1667, 0.2242], ["C", 0.1667, 0.6667, 0.2382], ["C", 0.3333, 0.0, 0.2382], ["C", 0.1667, 0.1667, 0.2382], ["C", 0.3333, 0.5, 0.2382], ["C", 0.5, 0.8333, 0.2382], ["C", 0.5, 0.3333, 0.2382], ["C", 0.6667, 0.6667, 0.2382], ["C", 0.8333, 0.0, 0.2382], ["C", 0.6667, 0.1667, 0.2382], ["C", 0.8333, 0.5, 0.2382], ["C", 0.0, 0.8333, 0.2382], ["C", 0.0, 0.3333, 0.2382], ["H", 0.1667, 0.6667, 0.262], ["H", 0.3333, 0.0, 0.262], ["H", 0.1667, 0.1667, 0.262], ["H", 0.3333, 0.5, 0.262], ["H", 0.5, 0.8333, 0.262], ["H", 0.5, 0.3333, 0.262], ["H", 0.6667, 0.6667, 0.262], ["H", 0.8333, 0.0, 0.262], ["H", 0.6667, 0.1667, 0.262], ["H", 0.8333, 0.5, 0.262], ["H", 0.0, 0.8333, 0.262], ["H", 0.0, 0.3333, 0.262], ["O", 0.2172, 0.0772, 0.8016], ["O", 0.7439, 0.352, 0.8067], ["O", 0.0537, 0.6933, 0.9209], ["O", 0.0049, 0.5345, 0.7838], ["Tm", 0.3989, 0.5264, 0.929], ["O", 0.6946, 0.9738, 0.9004], ["Si", 0.305, 0.0116, 0.7828], ["Tm", 0.2031, 0.5233, 0.782], ["O", 0.3786, 0.6728, 0.6462], ["O", 0.3069, 0.3159, 0.6891], ["O", 0.9657, 0.1182, 0.755], ["Si", 0.1695, 0.1958, 0.6644], ["O", 0.8584, 0.4072, 0.6914], ["O", 0.0183, 0.0387, 0.6459], ["O", 0.7347, 0.5643, 0.8604], ["Tm", 0.5801, 0.6802, 0.6683], ["Si", 0.5993, 0.515, 0.7363], ["O", 0.798, 0.5236, 0.9133], ["O", 0.2986, 0.3022, 0.9203], ["Tm", 0.618, 0.1309, 0.8142], ["O", 0.4796, 0.8559, 0.8606], ["Si", 0.7176, 0.6351, 0.8274], ["O", 0.4439, 0.3891, 0.7483], ["O", 0.2856, 0.1165, 0.8797], ["O", 0.1098, 0.4247, 0.7408], ["O", 0.9749, 0.5241, 0.8427], ["Si", 0.9175, 0.5941, 0.9422], ["O", 0.891, 0.8402, 0.8911], ["O", 0.4897, 0.7524, 0.7034], ["O", 0.5664, 0.5409, 0.8118], ["Si", 0.5876, 0.003, 0.8815], ["O", 0.1737, 0.3264, 0.9648], ["O", 0.2999, 0.7192, 0.7582], ["O", 0.6609, 0.8194, 0.9631], ["Tm", 0.9742, 0.6822, 0.8776], ["O", 0.1115, 0.6961, 0.7144], ["O", 0.8497, 0.634, 0.8093], ["O", 0.6843, 0.3221, 0.6456], ["O", 0.4548, 0.1483, 0.7695], ["Si", 0.2431, 0.8021, 0.7376], ["O", 0.01, 0.5096, 0.6444], ["O", 0.8491, 0.6669, 0.9636], ["O", 0.0453, 0.1267, 0.919], ["O", 0.2535, 0.6001, 0.8453], ["O", 0.0669, 0.3553, 0.8211], ["Si", 0.8043, 0.0945, 0.7606], ["Si", 0.419, 0.2617, 0.8646], ["O", 0.6638, 0.1311, 0.8581], ["Si", 0.6269, 0.8015, 0.7262], ["O", 0.7523, 0.8342, 0.7013], ["Si", 0.4726, 0.3638, 0.6797], ["Tm", 0.8245, 0.969, 0.9331], ["O", 0.6521, 0.3281, 0.9631], ["O", 0.7014, 0.1291, 0.6906], ["O", 0.3743, 0.9309, 0.7172], ["Tm", 0.0335, 0.151, 0.8032], ["Tm", 0.262, 0.9695, 0.8451], ["O", 0.1685, 0.8117, 0.6487], ["Si", 0.1674, 0.188, 0.9457], ["Si", 0.8865, 0.504, 0.8095], ["O", 0.2181, 0.7891, 0.8753], ["Tm", 0.9746, 0.6362, 0.6733], ["O", 0.305, 0.1612, 0.9633], ["Si", 0.769, 0.271, 0.6687], ["Si", 0.913, 0.8979, 0.8572], ["O", 0.4997, 0.4618, 0.6474], ["Tm", 0.9193, 0.4523, 0.7386], ["Tm", 0.1432, 0.2358, 0.88], ["O", 0.7901, 0.0855, 0.7965], ["O", 0.8272, 0.1373, 0.9618], ["O", 0.9872, 0.0696, 0.8497], ["O", 0.4699, 0.0054, 0.9614], ["O", 0.0602, 0.1468, 0.694], ["O", 0.5804, 0.5904, 0.9041], ["O", 0.2984, 0.1678, 0.647], ["O", 0.5763, 0.5159, 0.6991], ["O", 0.1777, 0.8282, 0.9658], ["Tm", 0.184, 0.2821, 0.7336], ["O", 0.0345, 0.8542, 0.8458], ["O", 0.4928, 0.9918, 0.6458], ["Tm", 0.4224, 0.3293, 0.7963], ["O", 0.1947, 0.8982, 0.7585], ["O", 0.4701, 0.023, 0.9029], ["O", 0.4661, 0.2074, 0.8352], ["O", 0.7334, 0.4899, 0.7419], ["Tm", 0.5596, 0.145, 0.7256], ["Tm", 0.4919, 0.1954, 0.9342], ["O", 0.4941, 0.4977, 0.9653], ["O", 0.227, 0.3256, 0.7825], ["O", 0.5165, 0.2519, 0.692], ["O", 0.3378, 0.6772, 0.9061], ["O", 0.6961, 0.8725, 0.6441], ["O", 0.8449, 0.2004, 0.6454], ["O", 0.3696, 0.9449, 0.8072], ["O", 0.1609, 0.321, 0.6446], ["O", 0.6164, 0.6715, 0.7468], ["O", 0.6699, 0.9489, 0.7448], ["Si", 0.6617, 0.5109, 0.8934], ["O", 0.7704, 0.8034, 0.8358], ["Tm", 0.3593, 0.8305, 0.6742], ["Tm", 0.2906, 0.838, 0.9277], ["Tm", 0.8431, 0.0314, 0.6769], ["O", 0.9713, 0.5022, 0.9626], ["O", 0.0748, 0.3929, 0.8809], ["O", 0.5501, 0.3339, 0.8904], ["O", 0.8221, 0.6671, 0.648], ["Si", 0.0855, 0.4574, 0.8488], ["Si", 0.3276, 0.7223, 0.8714], ["O", 0.0318, 0.0308, 0.9657], ["O", 0.3476, 0.3551, 0.8537], ["O", 0.7744, 0.2223, 0.7488]]}, "definitions": "The barrier for holes is the channel's valence edge less the insulator's, and that for electrons is the insulator's conduction edge less the channel's. By our own rule, the glass's valence edge passes over one filled level for every 20 anions, which in oxides usually puts it 0.2 to 0.7 eV under the highest, and with nitrogen can put it further. Its conduction edge passes over up to as many empty levels that are spread over fewer than ten atoms.", "run_times": ["r²SCAN and HSE06 on the channel's crystal in our DFT code (8 atoms): 8 s on 16 vCPUs (Intel Xeon).", "melt, quench and vibrations of the glass with PET-MAD, 6 runs (110 atoms): 1,064 to 2,421 s each on 4 vCPUs (AMD EPYC, Intel Xeon).", "r²SCAN relaxation of the glass in our DFT code, 6 runs (110 atoms): 230 to 1,278 s each on 16 vCPUs (AMD EPYC, Intel Xeon).", "levels of the glass in our DFT code, once with HSE06 and twice with dielectric-dependent PBE0, 6 runs (110 atoms): 222 to 451 s each on 16 vCPUs (AMD EPYC, Intel Xeon).", "melt and quench of the insulator on the channel with PET-MAD, 10 runs (279 atoms): 735 to 2,079 s each on 16 vCPUs (AMD EPYC, Intel Xeon).", "r²SCAN relaxation of the stack in our DFT code, 10 runs (375 atoms): 223 to 399 s each on 16 vCPUs (AMD EPYC, Intel Xeon)."]}